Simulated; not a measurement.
{"series": "Monolayers with Pd on the site of a cation beside H as an adatom", "what_changes": "the host", "about": "These values are gathered from the members' own records, and the series may have further members that aren't given here. A pair of members is compared in the methods that have both. The methods disagree on it if two put it in opposite orders, each by more than any stated margin, and it's otherwise too close to tell if one is within that margin. Signs are counted likewise. A percentage is null where the mean size is within the margin. Agreement between methods doesn't show that they're right.", "quantities": [{"quantity": "the neutral defect's formation energy, with every element from its own phase, in eV", "methods_and_checks": ["Plane-wave DFT, of single defects or pairs in free-standing monolayers, in cells of 72 to 252 sites at Γ, with no spin–orbit coupling. Each charge's lowest shape and spin was searched for, and charged cells are corrected to a lone defect. HSE06, r²SCAN+rVV10 and rev-vdW-DF2 are relaxed on their own lattices. The screened hybrid, whose exact exchange follows the sheet's screening, is a single point on HSE06's structure. X_Y is X on a site of Y, v a vacancy, ad an adatom and i an interstitial. The levels missed their lab check, by about 15% of the gap against 12 that were measured on substrates, and ordered those no better than chance. HSE06's type of doping was right in 24 of 26 cases. No formation energy was checked against a measurement."], "members": [{"member": "Pd_Mo–H_ad in MoS₂", "note": "Its reservoir is a metal that HSE06 suits poorly.", "HSE06": 4.74, "r²SCAN+rVV10": 4.6, "rev-vdW-DF2": 4.55}, {"member": "Pd_W–H_ad in WS₂", "note": "Its reservoir is a metal that HSE06 suits poorly.", "HSE06": 4.75, "r²SCAN+rVV10": 4.6, "rev-vdW-DF2": 4.54}, {"member": "Pd_W–H_ad in WSe₂", "note": "Its reservoir is a metal that HSE06 suits poorly.", "HSE06": 3.58, "r²SCAN+rVV10": 3.5, "rev-vdW-DF2": 3.43}, {"member": "Pd_Mo–H_ad in MoSe₂", "note": "Its reservoir is a metal that HSE06 suits poorly.", "HSE06": 3.74, "r²SCAN+rVV10": 3.72, "rev-vdW-DF2": 3.64}, {"member": "Pd_Mo–H_ad in MoTe₂", "note": "Its reservoir is a metal that HSE06 suits poorly.", "HSE06": 1.93, "r²SCAN+rVV10": 2.11, "rev-vdW-DF2": 2.09}, {"member": "Pd_Pt–H_ad in PtSe₂", "note": "Its reservoir is a metal that HSE06 suits poorly.", "HSE06": 1.08, "r²SCAN+rVV10": 1.03, "rev-vdW-DF2": 1.02}, {"member": "Pd_Pt–H_ad in PtS₂", "note": "Its reservoir is a metal that HSE06 suits poorly.", "HSE06": 1.0, "r²SCAN+rVV10": 0.93, "rev-vdW-DF2": 0.95}], "agreement": {"margin": 0.1, "all methods": {"on_each_member's_sign": {"agree": 7, "disagree": 0}, "on_each_pair's_order": {"agree": 19, "disagree": 0, "too_close_to_tell": 2}}, "r²SCAN+rVV10 against HSE06": {"on_each_member's_sign": {"agree": 7, "disagree": 0}, "on_each_pair's_order": {"agree": 19, "disagree": 0, "too_close_to_tell": 2}, "mean_difference": -0.0471, "mean_absolute_difference_as_percent_of_the_mean_size": 3.3, "mean_absolute_difference_in_changes_between_members_as_percent_of_their_mean_size": 6.2}, "rev-vdW-DF2 against HSE06": {"on_each_member's_sign": {"agree": 7, "disagree": 0}, "on_each_pair's_order": {"agree": 19, "disagree": 0, "too_close_to_tell": 2}, "mean_difference": -0.0857, "mean_absolute_difference_as_percent_of_the_mean_size": 4.4, "mean_absolute_difference_in_changes_between_members_as_percent_of_their_mean_size": 7.3}}}, {"quantity": "the (+1/0) level, in eV above the middle of each method's own gap", "methods_and_checks": ["Plane-wave DFT, of single defects or pairs in free-standing monolayers, in cells of 72 to 252 sites at Γ, with no spin–orbit coupling. Each charge's lowest shape and spin was searched for, and charged cells are corrected to a lone defect. HSE06, r²SCAN+rVV10 and rev-vdW-DF2 are relaxed on their own lattices. The screened hybrid, whose exact exchange follows the sheet's screening, is a single point on HSE06's structure. X_Y is X on a site of Y, v a vacancy, ad an adatom and i an interstitial. The levels missed their lab check, by about 15% of the gap against 12 that were measured on substrates, and ordered those no better than chance. HSE06's type of doping was right in 24 of 26 cases. No formation energy was checked against a measurement."], "members": [{"member": "Pd_Mo–H_ad in MoS₂", "note": "HSE06's gap is 2.22 eV.", "HSE06": -0.42, "screened hybrid": -0.4, "r²SCAN+rVV10": -0.44, "rev-vdW-DF2": -0.49}, {"member": "Pd_W–H_ad in WS₂", "note": "HSE06's gap is 2.36 eV.", "HSE06": -0.55, "screened hybrid": -0.53, "r²SCAN+rVV10": -0.55, "rev-vdW-DF2": -0.6}, {"member": "Pd_W–H_ad in WSe₂", "note": "HSE06's gap is 2.08 eV.", "HSE06": -0.54, "screened hybrid": -0.52, "r²SCAN+rVV10": -0.52, "rev-vdW-DF2": -0.6}, {"member": "Pd_Mo–H_ad in MoSe₂", "note": "HSE06's gap is 1.98 eV.", "HSE06": -0.45, "screened hybrid": -0.39, "r²SCAN+rVV10": -0.41, "rev-vdW-DF2": -0.51}, {"member": "Pd_Mo–H_ad in MoTe₂", "note": "HSE06's gap is 1.57 eV.", "HSE06": -0.46, "screened hybrid": -0.37, "r²SCAN+rVV10": -0.37, "rev-vdW-DF2": -0.45}, {"member": "Pd_Pt–H_ad in PtSe₂", "note": "HSE06's gap is 1.98 eV.", "HSE06": -0.67, "screened hybrid": -0.61, "r²SCAN+rVV10": -0.61, "rev-vdW-DF2": -0.52}, {"member": "Pd_Pt–H_ad in PtS₂", "note": "HSE06's gap is 2.69 eV.", "HSE06": -0.55, "screened hybrid": -0.53, "r²SCAN+rVV10": -0.5, "rev-vdW-DF2": -0.42}], "agreement": {"margin": 0.1, "all methods": {"on_each_member's_sign": {"agree": 7, "disagree": 0}, "on_each_pair's_order": {"agree": 1, "disagree": 0, "too_close_to_tell": 20}}, "screened hybrid against HSE06": {"on_each_member's_sign": {"agree": 7, "disagree": 0}, "on_each_pair's_order": {"agree": 6, "disagree": 0, "too_close_to_tell": 15}, "mean_difference": 0.0414, "mean_absolute_difference_as_percent_of_the_mean_size": 8.0, "mean_absolute_difference_in_changes_between_members_as_percent_of_their_mean_size": null}, "r²SCAN+rVV10 against HSE06": {"on_each_member's_sign": {"agree": 7, "disagree": 0}, "on_each_pair's_order": {"agree": 5, "disagree": 0, "too_close_to_tell": 16}, "mean_difference": 0.0343, "mean_absolute_difference_as_percent_of_the_mean_size": 7.7, "mean_absolute_difference_in_changes_between_members_as_percent_of_their_mean_size": null}, "rev-vdW-DF2 against HSE06": {"on_each_member's_sign": {"agree": 7, "disagree": 0}, "on_each_pair's_order": {"agree": 2, "disagree": 0, "too_close_to_tell": 19}, "mean_difference": 0.00714, "mean_absolute_difference_as_percent_of_the_mean_size": 14.6, "mean_absolute_difference_in_changes_between_members_as_percent_of_their_mean_size": null}}}, {"quantity": "the (0/-1) level, in eV above the middle of each method's own gap", "methods_and_checks": ["Plane-wave DFT, of single defects or pairs in free-standing monolayers, in cells of 72 to 252 sites at Γ, with no spin–orbit coupling. Each charge's lowest shape and spin was searched for, and charged cells are corrected to a lone defect. HSE06, r²SCAN+rVV10 and rev-vdW-DF2 are relaxed on their own lattices. The screened hybrid, whose exact exchange follows the sheet's screening, is a single point on HSE06's structure. X_Y is X on a site of Y, v a vacancy, ad an adatom and i an interstitial. The levels missed their lab check, by about 15% of the gap against 12 that were measured on substrates, and ordered those no better than chance. HSE06's type of doping was right in 24 of 26 cases. No formation energy was checked against a measurement."], "members": [{"member": "Pd_Mo–H_ad in MoS₂", "note": "HSE06's gap is 2.22 eV.", "HSE06": 0.5, "screened hybrid": 0.53, "r²SCAN+rVV10": 0.49, "rev-vdW-DF2": 0.46}, {"member": "Pd_W–H_ad in WS₂", "note": "HSE06's gap is 2.36 eV.", "HSE06": 0.45, "screened hybrid": 0.47, "r²SCAN+rVV10": 0.47, "rev-vdW-DF2": 0.43}, {"member": "Pd_W–H_ad in WSe₂", "note": "HSE06's gap is 2.08 eV.", "HSE06": 0.31, "screened hybrid": 0.34, "r²SCAN+rVV10": 0.33, "rev-vdW-DF2": 0.29}, {"member": "Pd_Mo–H_ad in MoSe₂", "note": "HSE06's gap is 1.98 eV.", "HSE06": 0.3, "screened hybrid": 0.36, "r²SCAN+rVV10": 0.37, "rev-vdW-DF2": 0.32}, {"member": "Pd_Mo–H_ad in MoTe₂", "note": "HSE06's gap is 1.57 eV.", "HSE06": 0.07, "screened hybrid": 0.16, "r²SCAN+rVV10": 0.16, "rev-vdW-DF2": 0.18}, {"member": "Pd_Pt–H_ad in PtSe₂", "note": "HSE06's gap is 1.98 eV.", "HSE06": 0.52, "screened hybrid": 0.61, "r²SCAN+rVV10": 0.57, "rev-vdW-DF2": 0.52}, {"member": "Pd_Pt–H_ad in PtS₂", "note": "HSE06's gap is 2.69 eV.", "HSE06": 0.77, "screened hybrid": 0.82, "r²SCAN+rVV10": 0.79, "rev-vdW-DF2": 0.67}], "agreement": {"margin": 0.1, "all methods": {"on_each_member's_sign": {"agree": 6, "disagree": 0, "too_close_to_tell": 1}, "on_each_pair's_order": {"agree": 16, "disagree": 0, "too_close_to_tell": 5}}, "screened hybrid against HSE06": {"on_each_member's_sign": {"agree": 6, "disagree": 0, "too_close_to_tell": 1}, "on_each_pair's_order": {"agree": 17, "disagree": 0, "too_close_to_tell": 4}, "mean_difference": 0.0529, "mean_absolute_difference_as_percent_of_the_mean_size": 12.7, "mean_absolute_difference_in_changes_between_members_as_percent_of_their_mean_size": 13.2}, "r²SCAN+rVV10 against HSE06": {"on_each_member's_sign": {"agree": 6, "disagree": 0, "too_close_to_tell": 1}, "on_each_pair's_order": {"agree": 16, "disagree": 0, "too_close_to_tell": 5}, "mean_difference": 0.0371, "mean_absolute_difference_as_percent_of_the_mean_size": 9.6, "mean_absolute_difference_in_changes_between_members_as_percent_of_their_mean_size": 15.8}, "rev-vdW-DF2 against HSE06": {"on_each_member's_sign": {"agree": 6, "disagree": 0, "too_close_to_tell": 1}, "on_each_pair's_order": {"agree": 17, "disagree": 0, "too_close_to_tell": 4}, "mean_difference": -0.00714, "mean_absolute_difference_as_percent_of_the_mean_size": 10.6, "mean_absolute_difference_in_changes_between_members_as_percent_of_their_mean_size": 28.2}}}]}